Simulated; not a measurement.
{"formula": "CsCuHfS3", "space_group": "Cmcm", "property": "effective masses", "method": {"name": "r²SCAN without spin–orbit coupling or phonons, as the bare bands' conductivity masses, averaged over each edge's carriers at 300 K", "program": "Our DFT code and BoltzTraP2 26.3.1"}, "notes": ["A carrier's mass is the harmonic mean over directions.", "The distance to the next band is the least at one k-point, among the states within 0.1 eV of the edge.", "The remaining notes are on the crystal's structure and ground state.", "r²SCAN puts Cu's and Ag's filled d levels too high, so such a compound's gap is typically 0.6 to 1.1 eV too narrow, and can close."], "caution": "Some of these results are doubtful; see the notes after them.", "structure": {"cell": {"a": 3.758, "b": 15.514, "c": 9.802}, "sites": [["Cs", "4c", 0, 0.2577, 0.25], ["Cu", "4c", 0, 0.535, 0.25], ["Hf", "4a", 0, 0, 0], ["S", "4c", 0, 0.9466, 0.25], ["S", "8f", 0, 0.3907, 0.5496]], "relaxed_in": "r²SCAN", "starting_structure": "a calculated one, made by putting other elements into a structure from the Materials Project or the Crystallography Open Database and relaxing it with the learned potential PET-OMat"}, "values": {"electron_mass_mₑ": 0.76, "electron_masses_by_direction_mₑ": {"along a": 0.27, "along c": 4.9, "along b": 35}, "electron_density_of_states_mass_mₑ": 2.4, "effective_density_of_conduction_states_at_300_K_per_cm3": 9.5e+19, "conduction_bottom_at": "Γ", "distance_to_the_next_conduction_band_eV": 0.0, "hole_mass_mₑ": 0.72, "hole_masses_by_direction_mₑ": {"along a": 0.34, "along c": 0.87, "along b": 36}, "hole_density_of_states_mass_mₑ": 1.5, "effective_density_of_valence_states_at_300_K_per_cm3": 4.4e+19, "valence_top_at": "Γ", "distance_to_the_next_valence_band_eV": 0.31}, "ground_state": {"method": "r²SCAN", "program": "our DFT code", "energy_above_hull_meV_per_atom": 0, "magnetic_order": "none"}, "repeats": [{"of": "a calculation of effective masses", "report": ["Carrier masses, on the structure that our DFT code relaxed, by BoltzTraP2 on VASP's bands in r²SCAN without spin–orbit coupling, whose gap is 0.99 eV. They are averaged over the carriers in all of a band edge's valleys at 300 K, with one relaxation time.", "Electrons, whose edge lies at Γ: 0.27 mₑ along a, 5.18 along c and 32.4 along b, with a harmonic mean of 0.77. Their density-of-states mass, with all bands and valleys, is 2.44 mₑ. At the edge's own wavevector, the next band lies 0.14 eV higher. Among the states within 0.1 eV of the edge, that vertical distance falls to zero.", "Holes, whose edge lies at Γ: 0.34 mₑ along a, 0.87 along c and 36.6 along b, with a harmonic mean of 0.72. Their density-of-states mass, with all bands and valleys, is 1.40 mₑ. At the edge's own wavevector, the next band lies 0.37 eV lower. Among the states within 0.1 eV of the edge, that vertical distance falls to about 0.31 eV.", "Each run chooses its own uniform k-mesh, which here has 240 points, so part of any difference from another run may be the mesh's."], "run_times": {"this_calculation": ["BoltzTraP2, band interpolation and Boltzmann transport (12 atoms, 4 bands, 657 irreducible k-points): 30 s on 4 vCPUs (AMD EPYC)."]}}], "notes_on_the_results": {"notes": ["The gap of these bands, 1.00 eV, is well under HSE06's with spin–orbit coupling, 1.67, so a light band's mass is probably too light."], "on_the_method": {"known_error": "These bands' gap is far from HSE06's, which our tests don't cover, and a light band's mass can then be off by a factor of two or more."}}, "run_times": {"this_property": ["Our DFT code, r²SCAN single point with band energies, 6 runs (12 atoms, 80 k-points): from 8 s (bands at 54 k-points) to 18 s (bands at 320 k-points) on 16 vCPUs (AMD EPYC), summing to 78 s.", "BoltzTraP2, band interpolation and Boltzmann transport (12 atoms, 4 bands, 656 irreducible k-points): 18 s on 4 vCPUs (Intel Xeon).", "Together these used 22 vCPU-minutes."]}}